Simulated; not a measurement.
{"formula": "CsBr2F", "space_group": "P4/mmm", "property": "electronic permittivity and Born charges", "method": {"name": "HSE06 perturbation theory, with the ions held, on the structure from r²SCAN+rVV10", "program": "dft", "known_error": "In our tests of HSE06 on 19 crystals without moments, the electronic permittivity was typically 2% from the measured one, and at worst 35% too low."}, "notes": ["The indices and the reflectance, at normal incidence, hold well below the gap and above the vibrations, and the polarisability is by Clausius and Mossotti's relation. A single permittivity is a mean over directions, and the single index and the reflectance follow from the mean electronic permittivity. The principal indices are listed lowest first, and the birefringence is their spread.", "Tensors have x along a and y in the plane of a and b, and a Born tensor is that of the atom at its site's listed position, with a row for each direction of the field.", "The structure's stability wasn't tested in HSE06.", "The remaining notes are on the crystal's structure and ground state.", "The gap of a halide in r²SCAN+rVV10 is typically 25 to 35% too narrow, by our tests."], "structure": {"cell": {"a": 4.199, "c": 7.296}, "sites": [["Cs", "1a", 0, 0, 0], ["Br", "2h", 0.5, 0.5, 0.3378], ["F", "1c", 0.5, 0.5, 0]], "relaxed_in": "r²SCAN+rVV10", "starting_structure": "a calculated one from the Materials Project"}, "values": {"electronic_permittivity": 3.13, "refractive_index": 1.77, "principal_refractive_indices": [1.516, 1.516, 2.189], "birefringence": 0.673, "reflectance_below_the_gap": 0.077, "electronic_polarisability_Å3_per_formula_unit": 12.8, "electronic_permittivity_tensor": [[2.3, 0, 0], [0, 2.3, 0], [0, 0, 4.79]], "born_charges_e": [{"site": "Cs", "mean": 1.44, "tensor": [[1.48, 0, 0], [0, 1.48, 0], [0, 0, 1.35]]}, {"site": "Br", "mean": 0.37, "tensor": [[-0.23, 0, 0], [0, -0.23, 0], [0, 0, 1.56]]}, {"site": "F", "mean": -2.18, "tensor": [[-1.03, 0, 0], [0, -1.03, 0], [0, 0, -4.48]]}]}, "ground_state": {"method": "r²SCAN+rVV10", "program": "dft", "energy_above_hull_meV_per_atom": 11, "magnetic_order": "none"}, "run_times": {"this_property": ["HSE06 single point (4 atoms, 36 k-points): 7 s on 16 vCPUs (AMD EPYC).", "HSE06 DFPT permittivity and Born charges with their ground state (4 atoms, 36 k-points, 384-point k-mesh for the field's response in a reduced basis, 800-point k-mesh for the sum of the electric susceptibility, 18-point k-mesh for the exact exchange in that response): 5.0 min on 16 vCPUs (AMD EPYC).", "Together these used 82 vCPU-minutes."]}}